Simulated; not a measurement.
{"formula": "Er4Rh7Ge6", "space_group": "Im-3m", "property": "optical response and colour of a metal", "method": {"name": "r²SCAN", "program": "our DFT code", "known_error": "In our tests on 21 metals, its reflectance near 633 nm missed the measured one by 4 percentage points in the median, but by 19 to 28 in copper, TiN and AuAl₂, and in an earlier test by 38 in VN."}, "notes": ["The spectrum is that of independent particles, without local fields or spin–orbit coupling. The free electrons' damping isn't calculated, but taken as 0.1 eV. The transitions between bands are smeared by 0.1 eV, and their lifetimes, which would smooth peaks and dips, are left out.", "A reflectance is a flat surface's at normal incidence, and the colour is that of its mirror reflection in daylight. They and ε are means over polarisations. The film is free-standing and has that mean ε, and the sunlight is AM1.5G. The sphere is far smaller than the wavelength, and a value for a range is a mean over photon energy. The dip is the lowest clear local minimum from 390 to 750 nm, and its place is only rough.", "The 4f electrons of Er are held in the core, so every transition from or to them is missing.", "The lowest plasmon is taken as the first energy at which ε₁ rises through zero with an ε₂ under 2, or under 5 if that zero is sharp. The strongest peak of energy loss can lie far higher. Over 8 eV ε₁ often grazes zero, so the plasmon can be many eV wide, and another zero could have counted. Its energy hasn't been tested against measurement.", "The remaining notes are on the crystal's structure and ground state.", "Er is calculated as trivalent, with its 4f electrons held in the core, so their moment and levels are left out. Its PAW file is pslibrary's, regenerated with an added f projector that was set by agreement with VASP."], "values": {"unscreened_plasma_energy_of_free_electrons_eV": 2.85, "lowest_plasmon_eV": 17.08, "interband_onset_eV": null, "reflectance_percent": {"450 nm": 45, "550 nm": 57, "633 nm": 56, "650 nm": 55}, "permittivity_at_633_nm": {"ε1": 8.2, "ε2": 29}, "dip_in_reflectance": {"wavelength_nm": 440, "reflectance_percent": 44}, "interband_ε2": {"0.5 eV": 53, "0.75 eV": 29, "1 eV": 16, "1.25 eV": 15, "1.5 eV": 20, "2 eV": 29, "3 eV": 17, "5 eV": 9.0}, "colour_CIELAB": {"L*": 80, "a*": -3, "b*": 9, "C*": 10}, "sunlight_absorbed_by_an_opaque_piece_percent": 48, "daylight_through_a_10_nm_film_percent": 19, "absorption_of_a_small_sphere_in_water_um2_per_um3": {"400 to 700 nm": 13, "700 to 1350 nm": 4.1}, "mean_interband_ε2_from_800_to_2500_nm": 24}, "structure": {"cell": {"a": 8.298}, "sites": [["Er", "8c", 0.25, 0.25, 0.25], ["Rh", "2a", 0, 0, 0], ["Rh", "12d", 0.25, 0, 0.5], ["Ge", "12e", 0.3209, 0, 0]], "relaxed_in": "r²SCAN", "starting_structure": "a calculated one from the Materials Project"}, "ground_state": {"method": "r²SCAN", "program": "our DFT code", "energy_above_hull_meV_per_atom": 0, "magnetic_order_without_4f_moments": "none"}, "notes_on_the_results": {"notes": ["The mean ε₁ first rises through zero at 0.44 eV, but with an ε₂ of 58 that is too damped to count as a plasmon. The lowest zero that is sharp, or has little loss, is the plasmon at 17.08 eV.", "Up to 8 eV, the mean ε₂ of the transitions between bands has a local peak of 28 at 1.9 eV. It is already over 1 at 0.3 eV, the lowest energy that is looked at, so no onset is given. A clear window, in which it stays under 1 just above the plasmon, is looked for only where the plasmon lies under 5 eV.", "The absorption of a small sphere of it in water has no strong, clear peak between 0.5 and 5 eV, but rises to 51 μm² per μm³ by 5 eV. The sphere's plasmon needs ε₁ near −3.5 and a small ε₂."]}, "run_times": {"this_property": ["Our DFT code, r²SCAN single point with independent-particle optics (17 atoms, 6×6×6 k-mesh, 265 bands, k·p interpolation between the k-points): 1.9 min on 4 vCPUs (AMD EPYC)."]}}